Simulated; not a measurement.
{"formula": "K2NaNpF6", "space_group": "P2_1/c", "property": "refractive index and optical absorption", "method": {"name": "r²SCAN by independent particles, moved to HSE06's gap, without excitons, local fields, phonons or spin–orbit coupling", "program": "dft", "known_error": "We have no test on magnets, and in our tests on 54 other crystals with direct gaps over 1.2 eV, it missed the refractive index measured below the gap by 3% on average."}, "notes": ["In a magnet one shift for all transitions is crude, and those within an ion's own shell, which colour many such crystals, are missing. With Np, spin–orbit coupling could lower the edge by anything from almost nothing to about 1.2 eV, and no value from this spectrum is corrected for that. If p, d or f levels of Np form a band edge, spin–orbit coupling mixes them, which can brighten a weak or forbidden transition, though not one that parity forbids, and can shrink the spread between polarisations. r²SCAN misplaces the f levels of Np, so the transitions from or to them are unreliable.", "Spin–orbit coupling, which is left out, splits a partly filled f shell, and may change the gap and this spectrum markedly.", "The onsets share the error of HSE06's gap. We have no test on such magnets, and in our tests on four magnetic dioxides of actinides HSE06 missed the measured gap by 0.3 eV on average.", "The remaining notes are on the crystal's structure and ground state.", "A partly filled 5f shell has several states in r²SCAN, and a calculation can end in one that is up to 0.1 eV per atom above the lowest, with another gap and another ranking of the magnetic orders.", "The ground state's moments on neptunium are the spins alone, without the orbital moments that spin–orbit coupling brings. The real moments on neptunium, and their order, may be quite different, or they may vanish.", "r²SCAN puts the filled 5f levels of neptunium too high and the empty ones too low, so the real gap may be much wider than r²SCAN's, as it was by 1.5 to 2 eV in our tests of three dioxides.", "With spin–orbit coupling a gap in r²SCAN is usually too narrow, so it needn't be nearer the real one than the gap without.", "r²SCAN can choose the wrong magnetic order, or give one to a crystal that really has none."], "caution": "The crystal's structure or ground state is in some doubt; see the notes after the results.", "structure": {"cell": {"a": 6.144, "b": 6.443, "c": 10.696, "beta": 124.69}, "sites": [["K", "4e", 0.2391, 0.0533, 0.7557], ["Na", "2a", 0, 0, 0], ["Np", "2d", 0.5, 0, 0.5], ["F", "4e", 0.1458, 0.2051, 0.4419], ["F", "4e", 0.2546, 0.7029, 0.4518], ["F", "4e", 0.3501, 0.0463, 0.2494]], "relaxed_in": "r²SCAN", "starting_structure": "a calculated one from the Alexandria database"}, "values": {"refractive_index_at_long_wavelengths": 1.46, "electronic_permittivity": 2.15, "refractive_index_at_589_nm": 1.48, "refractive_index_at_589_nm_by_polarisation": {"at 7° from a": 1.47, "nearly perpendicular to the ab plane": 1.48, "along b": 1.49}, "birefringence_at_long_wavelengths": 0.019, "birefringence_at_589_nm": 0.024, "abbe_number": 43, "onset_of_direct_absorption_at_1_per_μm_eV": 4.43, "onset_above_band_gap_eV": 1.56, "onset_of_direct_absorption_at_10_per_μm_eV": 4.87, "direct_absorption_at_589_nm_per_μm": 0, "efficiency_of_an_ideal_solar_cell_0.5_μm_thick_by_direct_absorption_percent": 0.9}, "ground_state": {"method": "r²SCAN", "program": "dft", "energy_above_hull_meV_per_atom": 55, "magnetic_order": "ferromagnetic", "kind_of_order_is_decided_in_this_method": false}, "notes_on_the_results": {"notes": ["Every transition is moved up by 1.36 eV, which makes the least direct gap 2.87 eV, as in HSE06. That is also its band gap.", "The transition across r²SCAN's least direct gap, at Γ, is weak: its Kane energy 2|p|²/m is 0.03 eV, as a mean over polarisations. That is summed over the 2 transitions within about 0.03 eV of the lowest. No transition at that point up to 3.0 eV higher has a mean Kane energy of 1 eV.", "Direct absorption that is under 1 per μm, but can still matter in a thick piece, begins at the least direct gap of 2.87 eV.", "Some polarisation reaches 1 per μm at 4.35 eV, and at 4.68 eV all of them do, a spread of 0.33 eV. The first polarisation lies along b and the last at 6° from a, 90° apart.", "Up to 10 eV, the mean ε₂, smoothed by 0.1 eV, has a peak of 1.0 at 5.0 eV.", "Sunlight (AM1.5G) offers 2.6 mA/cm² above the band gap of 2.87 eV, of which a film 500 nm thick on a mirror, with no reflection at its front, absorbs 0.4. With only the radiative loss of a perfect absorber with that gap, a film's efficiency would be 0.9%.", "The remaining notes are on the crystal's structure and ground state.", "The magnetic order is undecided, since the lowest states are too close to rank with confidence.", "The gap depends on the order: in r²SCAN and on the same k-points, another state, with opposed spins and no net moment, has a gap that is 0.07 eV wider."]}, "run_times": {"this_property": ["HSE06 single point with band energies (20 atoms, 24 k-points, bands at 4 k-points, spin-polarised): 11 min on 16 vCPUs (Intel Xeon).", "PBEsol+U single point, 2 runs (20 atoms, 8 k-points, spin-polarised): 29 to 59 s each on 4 vCPUs (Intel Xeon).", "PBEsol+U search for the lowest filling of the orbitals (20 atoms, 8 k-points, spin-polarised, light settings): 3.1 min on 4 vCPUs (Intel Xeon).", "HSE06 single point with band energies, with its SCF unconverged, 2 runs (20 atoms, 24 k-points, bands at 4 k-points, spin-polarised): 3.8 to 8.1 min each on 16 vCPUs (Intel Xeon).", "r²SCAN single point with independent-particle optics, 2 runs (20 atoms, 108 k-points, spin-polarised): 3.1 min (1 k-point for the optics, 55 empty bands) and 8.7 min (94 empty bands, k·p interpolation between the k-points) on 16 vCPUs.", "Together these used 9.6 vCPU-hours."]}}